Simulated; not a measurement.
{"formula": "BiPO4", "space_group": "P2_1/m", "property": "lattice thermal conductivity", "of": {"temperature_K": 600}, "method": {"name": "the phonons' Boltzmann equation with three-phonon, four-phonon and isotope scattering, and wave-like tunnelling between branches, on forces from r²SCAN", "program": "The DFT code, phono3py 4.13 and FourPhonon 1.3, with our own scripts for the force constants", "known_error": "In our test of r²SCAN near 300 K on 7 crystals with such strongly damped phonons, it was typically a factor of 1.4 from the measured value, and mostly too low."}, "notes": ["The conductivity is a mean over directions, for the perfect lattice as it is at 0 K, whether or not that survives to this temperature.", "The force constants were fitted to the forces in 118 randomly displaced supercells, with Born charges found by perturbation theory with r²SCAN.", "The strongest bonds set the cubic forces' share, which says little of a loosely held atom.", "The carriers' medians are weighted by the heat that each mode carries, and that of the free path needn't be the product of the other two. These medians follow whichever modes still carry the heat, so more scattering can raise them.", "Branches are counted from the lowest at each wavevector.", "The phonons' mesh has 693 wavevectors, and a listed mode's share of the heat is that of all its equivalent wavevectors together. The modes nearest Γ also stand for the longer waves that the mesh misses, so their shares, and those of the lowest frequencies, depend on the mesh. The four-phonon rates are sampled at random, so the lifetime and share of a mode that is scattered mostly that way can be far off.", "Tunnelling between branches is in the conductivity, and is left out of the shares of the heat and of the medians.", "The grains' walls are taken to scatter every phonon. The values by axis within one grain have the bulk crystal's tunnelling.", "An element's sites are numbered in the order in which the structure lists them.", "Wavevectors q are in the reciprocal axes of the conventional cell.", "The vibrations are calculated without spin–orbit coupling, which can shift them with such heavy atoms.", "The remaining notes are on the crystal's structure and ground state.", "With spin–orbit coupling a gap in r²SCAN is usually too narrow, so it needn't be nearer the real one than the gap without."], "caution": "Some of these results are doubtful; see the notes after them.", "structure": {"cell": {"a": 4.729, "b": 7.104, "c": 4.883, "beta": 96.69}, "sites": [["Bi", "2e", 0.1628, 0.25, 0.1396], ["P", "2e", 0.6934, 0.25, 0.6258], ["O", "2e", 0.3676, 0.25, 0.6048], ["O", "2e", 0.764, 0.25, 0.3238], ["O", "4f", 0.174, 0.5801, 0.2095]], "relaxed_in": "r²SCAN", "starting_structure": "a measured one from the Crystallography Open Database"}, "values": {"conductivity_W_per_m_K": 1.8, "conductivity_by_axis_W_per_m_K": {"a": 1.6, "b": 1.5, "c": 2.1}, "principal_conductivities_W_per_m_K": [1.4, 1.5, 2.4], "isotopically_pure_conductivity_W_per_m_K": 1.8, "conductivity_in_100_nm_grains_W_per_m_K": 1.6, "conductivity_by_axis_within_one_100_nm_grain_W_per_m_K": {"a": 1.4, "b": 1.4, "c": 1.8}, "frequency_below_which_heat_is_carried_in_100_nm_grains_cm-1": {"50%": 61, "90%": 528}, "percent_of_heat_by_the_lowest_three_branches_in_100_nm_grains": 56, "lattice_thermal_diffusivity_mm2_per_s": 0.66, "isochoric_heat_capacity_MJ_per_m3_K": 2.68, "heat_carriers": {"median_free_path_nm": 6.3, "median_speed_km_per_s": 2.3, "median_lifetime_ps": 2.9, "percent_of_heat_capacity_that_carries_half_the_heat": 1.4}, "frequency_below_which_heat_is_carried_cm-1": {"50%": 52, "90%": 479}, "percent_of_heat_by_frequency_cm-1": {"0 to 100": 70, "100 to 200": 10, "200 to 300": 6, "300 to 400": 2, "400 to 500": 2, "500 to 600": 3, "600 to 700": 4, "over 700": 4}, "percent_of_heat_by_branch": {"1": 26, "2": 20, "3": 15, "4": 4, "5": 4, "6": 2, "7 to 36": 27}, "modes_that_carry_the_most_heat": [{"branch": 3, "at": "q = (1/11, 0, 0)", "equivalent_wavevectors": 2, "frequency_cm-1": 28, "speed_km_per_s": 5.3, "lifetime_ps": 11, "percent_of_heat": 2.8}, {"branch": 1, "at": "q = (0, 0, 1/9)", "equivalent_wavevectors": 2, "frequency_cm-1": 20, "speed_km_per_s": 2.5, "lifetime_ps": 33, "percent_of_heat": 2.4}, {"branch": 2, "at": "q = (0, 1/7, 0)", "equivalent_wavevectors": 2, "frequency_cm-1": 19, "speed_km_per_s": 2.8, "lifetime_ps": 31, "percent_of_heat": 2.3}, {"branch": 1, "at": "q = (1/11, 0, 0)", "equivalent_wavevectors": 2, "frequency_cm-1": 13, "speed_km_per_s": 2.3, "lifetime_ps": 48, "percent_of_heat": 2.3}, {"branch": 3, "at": "q = (0, 0, 1/9)", "equivalent_wavevectors": 2, "frequency_cm-1": 35, "speed_km_per_s": 5.4, "lifetime_ps": 5.8, "percent_of_heat": 1.9}, {"branch": 1, "at": "q = (0, 1/7, 1/9)", "equivalent_wavevectors": 4, "frequency_cm-1": 24, "speed_km_per_s": 2.9, "lifetime_ps": 12, "percent_of_heat": 1.8}, {"branch": 2, "at": "q = (0, 0, 1/9)", "equivalent_wavevectors": 2, "frequency_cm-1": 21, "speed_km_per_s": 3.1, "lifetime_ps": 15, "percent_of_heat": 1.6}, {"branch": 1, "at": "q = (0, 1/7, 0)", "equivalent_wavevectors": 2, "frequency_cm-1": 10, "speed_km_per_s": 1.5, "lifetime_ps": 70, "percent_of_heat": 1.5}], "heat_capacity_weighted_anharmonic_linewidth_percent_of_frequency": 7.4, "that_linewidth_without_four_phonon_scattering_percent": 4.4, "cubic_forces_at_classical_thermal_displacements_percent_of_harmonic": 18, "four_phonon_percent_of_heat_carrying_phonons_scattering": 25, "tunnelling_percent_of_conductivity": 23}, "ground_state": {"method": "r²SCAN", "program": "dft", "energy_above_hull_meV_per_atom": 0, "magnetic_order": "none"}, "notes_on_the_results": {"notes": ["The direction of the lowest principal value lies 28° from a.", "The conductivity would be 33% higher without four-phonon scattering, and 1% lower in the relaxation-time approximation.", "Our own correction for the longest sound waves, which phono3py's mesh samples poorly, gives 10% of the conductivity.", "Tunnelling isn't calculated again for the mean values without four-phonon scattering, with one isotope of each element and in grains, but is held at 0.40 W/(m K).", "By the fitted force constants, the lowest optical mode at Γ is 51 cm⁻¹, with 70% of its kinetic energy on Bi, 20% on O and 10% on P; and the lowest mode of the waves that double the cell, at q = (0, 1/2, 0), is 34 cm⁻¹, with 69% of its kinetic energy on Bi, 21% on O (10% on O3) and 10% on P. Under 40 cm⁻¹ the fit can be off by tens of cm⁻¹, and can hide a weak instability.", "At 600 K its phonons are strongly damped. Heat then also shifts their frequencies, which is left out, and can change the value by a third or more.", "A separate calculation of its harmonic spectrum, by frozen waves, found no imaginary mode at its own wavevectors.", "The remaining notes are on the crystal's structure and ground state.", "Without spin–orbit coupling, a wide gap in r²SCAN of an oxide of Bi is typically within about 10% of the measured edge of absorption."]}, "run_times": {"this_property": ["Drawing of randomly displaced supercells: 1 s on 4 vCPUs (AMD EPYC).", "r²SCAN single point, 76 runs: from 9 s (48 atoms, 4 k-points) to 57 s (48 atoms, 2×2×2 k-mesh) on 4 vCPUs (AMD EPYC), summing to 23 min.", "r²SCAN single point, 46 runs (60 atoms): from 8 s (6 k-points) to 20 s (2×2×2 k-mesh) on 16 vCPUs, summing to 9.0 min.", "r²SCAN DFPT permittivity and Born charges with their ground state (12 atoms, 60 k-points, further k-points of its own for the field's response): 12 s on 16 vCPUs (AMD EPYC).", "phono3py and FourPhonon, phonon Boltzmann transport with three-phonon scattering and randomly sampled four-phonon processes, after a fit of force constants to given forces (12 atoms, 693 three-phonon q-points): 9.6 min on 16 vCPUs (AMD EPYC).", "Together these used 6.6 vCPU-hours."]}}